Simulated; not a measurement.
{"material": "amorphous Ta₀.₇Pr₀.₃O₂.₂ on GaN", "family": "amorphous insulators on GaN and silicon carbide", "design": {"channel": "GaN", "host": "Ta", "guest": "Pr", "share": 0.3, "nitrogen": 0}, "what": "one periodic stack of amorphous Ta₀.₇Pr₀.₃O₂.₂ and GaN(0001), with two interfaces", "formula": "Ga120Pr9Ta21H18N120O75", "method": "Quenched from the melt with the learned potential PET-MAD, and partly relaxed in r²SCAN (our DFT code) with the channel's inner planes held. The barriers use this stack's line-up, HSE06 edges for the channel, and dielectric-dependent PBE0 edges for the vibrating glass. The channel is two mirrored halves, whose backs are capped with hydrogen and face each other across a gap.", "check_against_measurements": {"summary": "Barriers for holes were compared with 18 photoemission values from three groups, mostly of simple oxides on GaN. A change of insulator within one group's values was 0.63 eV off, against 1.03 eV for predicting no change, but among the metal oxides alone it was hardly better than predicting no change. Barriers for electrons failed the same check (1.6 eV off, no better than no change), and oxynitrides, the interface's own dipole and the other properties are unchecked.", "properties": {"barrier for holes": {"bar": "missed, with an error in a change of 0.63 eV, where 0.5 was allowed and predicting no change gives 1.03", "least_change_taken_as_resolved": "0.65 eV"}}, "failed": {"barrier for electrons": "an error in a change of 1.63 eV, against a bar of 0.50 and 1.60 for predicting no change"}}, "known_limit": "Against 12 measured cases on GaN and SiC, ten of this method's conduction edges were within about 0.8 eV, as often high as low. MgO's was about 3 eV too low, and that of an oxide of Al and Ti 1.5 eV too high. So a change in the barrier for electrons between insulators was no better than predicting none. Where our DFT code holds a lanthanide's 4f shell in the core, it uses pslibrary's PAW files with an added f projector. That projector was set by agreement with VASP, so a repeat in VASP isn't wholly independent.", "caveats": ["The learned potential treated Pr as La. DFT has Pr with its 4f shell in the core, so the edges leave out any 4f levels.", "By our own rule, a cell is partly crystallised if its cations' strongest Bragg peak is over half a perfect crystal's. Glassy ones have 0.15 to 0.4 of it, and some lie between.", "The hybrid's gaps of these glasses can miss those of real films by about 2 eV either way. Silica's is 9.9 eV against a measured 8.9 (Afanas'ev and Stesmans, 2000), and MgO's barriers on GaN are 2.3 eV for holes and 0.1 for electrons, against a measured 1.2 and 2.8 (Supardan and colleagues, 2019)."], "against_photoemission": "This very pair wasn't compared. In the check's Ta₂O₅ on GaN, the insulator's conduction edge over the channel's valence edge is 0.78 eV above one group's measured value, and the barrier for holes is 0.44 eV above one group's measured value. This design may miss by another amount.", "quench_ps": 13.8, "partly_crystallised": false, "strongest_bragg_peak_of_the_cations": 0.226, "barriers_ev": {"electrons": 1.641, "holes": 0.853}, "r2scan_gap_at_one_k_point_ev": 2.427, "largest_force_left_ev_angstrom": 0.128, "structure_from_learned_potential": {"lattice_angstrom": [[9.567, 5.524, 0.0], [-9.567, 5.524, 0.0], [0.0, 0.0, 45.137]], "sites_fractional": [["Ga", 0.9978, 0.5007, 0.6198], ["Ga", 0.1647, 0.8342, 0.6208], ["Ga", 0.9964, 0.9987, 0.6217], ["Ga", 0.164, 0.3346, 0.6227], ["Ga", 0.3308, 0.6649, 0.6233], ["Ga", 0.3316, 0.1646, 0.6219], ["Ga", 0.498, 0.4956, 0.6192], ["Ga", 0.6629, 0.8209, 0.6226], ["Ga", 0.4997, 0.999, 0.6211], ["Ga", 0.6658, 0.3354, 0.62], ["Ga", 0.8354, 0.6672, 0.6188], ["Ga", 0.8334, 0.1691, 0.6221], ["N", 0.167, 0.6678, 0.6079], ["N", 0.3332, 0.9996, 0.607], ["N", 0.1645, 0.1673, 0.6087], ["N", 0.3305, 0.4993, 0.6079], ["N", 0.4997, 0.83, 0.6088], ["N", 0.4959, 0.3283, 0.6066], ["N", 0.6657, 0.6614, 0.6061], ["N", 0.8267, 0.9965, 0.6089], ["N", 0.6664, 0.1669, 0.6079], ["N", 0.8331, 0.4998, 0.6054], ["N", 0.0007, 0.8365, 0.6061], ["N", 0.9993, 0.3334, 0.6071], ["Ga", 0.1672, 0.6671, 0.5642], ["Ga", 0.3333, 0.0002, 0.564], ["Ga", 0.1665, 0.1669, 0.5647], ["Ga", 0.3322, 0.4999, 0.5643], ["Ga", 0.5, 0.8325, 0.5647], ["Ga", 0.4993, 0.3322, 0.5636], ["Ga", 0.6668, 0.6664, 0.5633], ["Ga", 0.8322, 0.9994, 0.5648], ["Ga", 0.6669, 0.1667, 0.5642], ["Ga", 0.8335, 0.5, 0.563], ["Ga", 0.0006, 0.8342, 0.5635], ["Ga", 0.0001, 0.3331, 0.564], ["N", 0.0, 0.5, 0.5499], ["N", 0.1667, 0.8333, 0.5499], ["N", 0.0, 0.0, 0.5499], ["N", 0.1667, 0.3333, 0.5499], ["N", 0.3333, 0.6667, 0.5499], ["N", 0.3333, 0.1667, 0.5499], ["N", 0.5, 0.5, 0.5499], ["N", 0.6667, 0.8333, 0.5499], ["N", 0.5, 0.0, 0.5499], ["N", 0.6667, 0.3333, 0.5499], ["N", 0.8333, 0.6667, 0.5499], ["N", 0.8333, 0.1667, 0.5499], ["Ga", 0.0, 0.5, 0.5065], ["Ga", 0.1667, 0.8333, 0.5065], ["Ga", 0.0, 0.0, 0.5065], ["Ga", 0.1667, 0.3333, 0.5065], ["Ga", 0.3333, 0.6667, 0.5065], ["Ga", 0.3333, 0.1667, 0.5065], ["Ga", 0.5, 0.5, 0.5065], ["Ga", 0.6667, 0.8333, 0.5065], ["Ga", 0.5, 0.0, 0.5065], ["Ga", 0.6667, 0.3333, 0.5065], ["Ga", 0.8333, 0.6667, 0.5065], ["Ga", 0.8333, 0.1667, 0.5065], ["N", 0.1667, 0.6667, 0.4923], ["N", 0.3333, 1.0, 0.4923], ["N", 0.1667, 0.1667, 0.4923], ["N", 0.3333, 0.5, 0.4923], ["N", 0.5, 0.8333, 0.4923], ["N", 0.5, 0.3333, 0.4923], ["N", 0.6667, 0.6667, 0.4923], ["N", 0.8333, 1.0, 0.4923], ["N", 0.6667, 0.1667, 0.4923], ["N", 0.8333, 0.5, 0.4923], ["N", 0.0, 0.8333, 0.4923], ["N", 1.0, 0.3333, 0.4923], ["Ga", 0.1667, 0.6667, 0.449], ["Ga", 0.3333, 1.0, 0.449], ["Ga", 0.1667, 0.1667, 0.449], ["Ga", 0.3333, 0.5, 0.449], ["Ga", 0.5, 0.8333, 0.449], ["Ga", 0.5, 0.3333, 0.449], ["Ga", 0.6667, 0.6667, 0.449], ["Ga", 0.8333, 1.0, 0.449], ["Ga", 0.6667, 0.1667, 0.449], ["Ga", 0.8333, 0.5, 0.449], ["Ga", 0.0, 0.8333, 0.449], ["Ga", 1.0, 0.3333, 0.449], ["N", 0.0, 0.5, 0.4348], ["N", 0.1667, 0.8333, 0.4348], ["N", 0.0, 0.0, 0.4348], ["N", 0.1667, 0.3333, 0.4348], ["N", 0.3333, 0.6667, 0.4348], ["N", 0.3333, 0.1667, 0.4348], ["N", 0.5, 0.5, 0.4348], ["N", 0.6667, 0.8333, 0.4348], ["N", 0.5, 0.0, 0.4348], ["N", 0.6667, 0.3333, 0.4348], ["N", 0.8333, 0.6667, 0.4348], ["N", 0.8333, 0.1667, 0.4348], ["Ga", 0.0, 0.5, 0.3914], ["Ga", 0.1667, 0.8333, 0.3914], ["Ga", 0.0, 0.0, 0.3914], ["Ga", 0.1667, 0.3333, 0.3914], ["Ga", 0.3333, 0.6667, 0.3914], ["Ga", 0.3333, 0.1667, 0.3914], ["Ga", 0.5, 0.5, 0.3914], ["Ga", 0.6667, 0.8333, 0.3914], ["Ga", 0.5, 0.0, 0.3914], ["Ga", 0.6667, 0.3333, 0.3914], ["Ga", 0.8333, 0.6667, 0.3914], ["Ga", 0.8333, 0.1667, 0.3914], ["N", 0.1667, 0.6667, 0.3773], ["N", 0.3333, 1.0, 0.3773], ["N", 0.1667, 0.1667, 0.3773], ["N", 0.3333, 0.5, 0.3773], ["N", 0.5, 0.8333, 0.3773], ["N", 0.5, 0.3333, 0.3773], ["N", 0.6667, 0.6667, 0.3773], ["N", 0.8333, 1.0, 0.3773], ["N", 0.6667, 0.1667, 0.3773], ["N", 0.8333, 0.5, 0.3773], ["N", 0.0, 0.8333, 0.3773], ["N", 1.0, 0.3333, 0.3773], ["H", 0.3333, 1.0, 0.3547], ["H", 0.1667, 0.1667, 0.3547], ["H", 0.3333, 0.5, 0.3547], ["H", 0.5, 0.8333, 0.3547], ["H", 0.6667, 0.6667, 0.3547], ["H", 0.6667, 0.1667, 0.3547], ["H", 0.8333, 0.5, 0.3547], ["H", 0.0, 0.8333, 0.3547], ["H", 1.0, 0.3333, 0.3547], ["Ga", 0.0006, 0.4996, 0.0024], ["Ga", 0.1641, 0.832, 0.0024], ["Ga", 0.9955, 0.999, 0.0021], ["Ga", 0.1688, 0.3309, 0.9996], ["Ga", 0.3298, 0.6632, 0.0009], ["Ga", 0.3339, 0.1662, 0.0003], ["Ga", 0.5019, 0.5032, 0.9993], ["Ga", 0.6654, 0.8346, 0.9998], ["Ga", 0.4946, 0.9958, 0.9978], ["Ga", 0.6661, 0.3351, 0.9991], ["Ga", 0.8325, 0.6657, 0.0014], ["Ga", 0.8337, 0.167, 0.0016], ["N", 0.1658, 0.6657, 0.0156], ["N", 0.3331, 0.9998, 0.0143], ["N", 0.167, 0.1641, 0.015], ["N", 0.3348, 0.4998, 0.0139], ["N", 0.4976, 0.8325, 0.0135], ["N", 0.5005, 0.3349, 0.0131], ["N", 0.6662, 0.6694, 0.0143], ["N", 0.8288, 0.9991, 0.015], ["N", 0.6607, 0.1646, 0.0128], ["N", 0.8308, 0.4978, 0.015], ["N", 0.9976, 0.8322, 0.0147], ["N", 0.0032, 0.3323, 0.0148], ["Ga", 0.1668, 0.6664, 0.0583], ["Ga", 0.3342, 0.0005, 0.0575], ["Ga", 0.1672, 0.1668, 0.0577], ["Ga", 0.3336, 0.4998, 0.0573], ["Ga", 0.4999, 0.8338, 0.0571], ["Ga", 0.5003, 0.3337, 0.0571], ["Ga", 0.6663, 0.6672, 0.0575], ["Ga", 0.8324, 0.9997, 0.058], ["Ga", 0.6651, 0.1662, 0.0568], ["Ga", 0.8326, 0.4993, 0.0579], ["Ga", 0.9996, 0.8331, 0.058], ["Ga", 0.0011, 0.3331, 0.0578], ["N", 0.0, 0.5, 0.0717], ["N", 0.1667, 0.8333, 0.0717], ["N", 0.0, 0.0, 0.0717], ["N", 0.1667, 0.3333, 0.0717], ["N", 0.3333, 0.6667, 0.0717], ["N", 0.3333, 0.1667, 0.0717], ["N", 0.5, 0.5, 0.0717], ["N", 0.6667, 0.8333, 0.0717], ["N", 0.5, 0.0, 0.0717], ["N", 0.6667, 0.3333, 0.0717], ["N", 0.8333, 0.6667, 0.0717], ["N", 0.8333, 0.1667, 0.0717], ["Ga", 0.0, 0.5, 0.1151], ["Ga", 0.1667, 0.8333, 0.1151], ["Ga", 0.0, 0.0, 0.1151], ["Ga", 0.1667, 0.3333, 0.1151], ["Ga", 0.3333, 0.6667, 0.1151], ["Ga", 0.3333, 0.1667, 0.1151], ["Ga", 0.5, 0.5, 0.1151], ["Ga", 0.6667, 0.8333, 0.1151], ["Ga", 0.5, 0.0, 0.1151], ["Ga", 0.6667, 0.3333, 0.1151], ["Ga", 0.8333, 0.6667, 0.1151], ["Ga", 0.8333, 0.1667, 0.1151], ["N", 0.1667, 0.6667, 0.1293], ["N", 0.3333, 1.0, 0.1293], ["N", 0.1667, 0.1667, 0.1293], ["N", 0.3333, 0.5, 0.1293], ["N", 0.5, 0.8333, 0.1293], ["N", 0.5, 0.3333, 0.1293], ["N", 0.6667, 0.6667, 0.1293], ["N", 0.8333, 1.0, 0.1293], ["N", 0.6667, 0.1667, 0.1293], ["N", 0.8333, 0.5, 0.1293], ["N", 0.0, 0.8333, 0.1293], ["N", 1.0, 0.3333, 0.1293], ["Ga", 0.1667, 0.6667, 0.1726], ["Ga", 0.3333, 1.0, 0.1726], ["Ga", 0.1667, 0.1667, 0.1726], ["Ga", 0.3333, 0.5, 0.1726], ["Ga", 0.5, 0.8333, 0.1726], ["Ga", 0.5, 0.3333, 0.1726], ["Ga", 0.6667, 0.6667, 0.1726], ["Ga", 0.8333, 1.0, 0.1726], ["Ga", 0.6667, 0.1667, 0.1726], ["Ga", 0.8333, 0.5, 0.1726], ["Ga", 0.0, 0.8333, 0.1726], ["Ga", 1.0, 0.3333, 0.1726], ["N", 0.0, 0.5, 0.1868], ["N", 0.1667, 0.8333, 0.1868], ["N", 0.0, 0.0, 0.1868], ["N", 0.1667, 0.3333, 0.1868], ["N", 0.3333, 0.6667, 0.1868], ["N", 0.3333, 0.1667, 0.1868], ["N", 0.5, 0.5, 0.1868], ["N", 0.6667, 0.8333, 0.1868], ["N", 0.5, 0.0, 0.1868], ["N", 0.6667, 0.3333, 0.1868], ["N", 0.8333, 0.6667, 0.1868], ["N", 0.8333, 0.1667, 0.1868], ["Ga", 0.0, 0.5, 0.2302], ["Ga", 0.1667, 0.8333, 0.2302], ["Ga", 0.0, 0.0, 0.2302], ["Ga", 0.1667, 0.3333, 0.2302], ["Ga", 0.3333, 0.6667, 0.2302], ["Ga", 0.3333, 0.1667, 0.2302], ["Ga", 0.5, 0.5, 0.2302], ["Ga", 0.6667, 0.8333, 0.2302], ["Ga", 0.5, 0.0, 0.2302], ["Ga", 0.6667, 0.3333, 0.2302], ["Ga", 0.8333, 0.6667, 0.2302], ["Ga", 0.8333, 0.1667, 0.2302], ["N", 0.1667, 0.6667, 0.2443], ["N", 0.3333, 1.0, 0.2443], ["N", 0.1667, 0.1667, 0.2443], ["N", 0.3333, 0.5, 0.2443], ["N", 0.5, 0.8333, 0.2443], ["N", 0.5, 0.3333, 0.2443], ["N", 0.6667, 0.6667, 0.2443], ["N", 0.8333, 1.0, 0.2443], ["N", 0.6667, 0.1667, 0.2443], ["N", 0.8333, 0.5, 0.2443], ["N", 0.0, 0.8333, 0.2443], ["N", 1.0, 0.3333, 0.2443], ["H", 0.3333, 1.0, 0.2669], ["H", 0.1667, 0.1667, 0.2669], ["H", 0.3333, 0.5, 0.2669], ["H", 0.5, 0.8333, 0.2669], ["H", 0.6667, 0.6667, 0.2669], ["H", 0.6667, 0.1667, 0.2669], ["H", 0.8333, 0.5, 0.2669], ["H", 0.0, 0.8333, 0.2669], ["H", 1.0, 0.3333, 0.2669], ["O", 0.0669, 0.3484, 0.7735], ["O", 0.6647, 0.8523, 0.9585], ["O", 0.5303, 0.7592, 0.7095], ["Ta", 0.5658, 0.6089, 0.6911], ["O", 0.323, 0.6594, 0.6644], ["O", 0.4971, 0.8665, 0.7785], ["O", 0.6071, 0.7781, 0.8122], ["O", 0.331, 0.1592, 0.9586], ["O", 0.4933, 0.486, 0.6599], ["O", 0.3408, 0.1599, 0.8696], ["O", 0.6972, 0.6928, 0.9102], ["Ta", 0.0035, 0.8496, 0.6876], ["O", 0.9927, 0.0649, 0.7679], ["O", 0.1676, 0.1773, 0.8212], ["Ta", 0.0394, 0.7336, 0.8161], ["O", 0.5129, 0.3719, 0.8212], ["Pr", 0.8367, 0.6749, 0.752], ["Ta", 0.9914, 0.539, 0.8845], ["O", 0.439, 0.1159, 0.7169], ["O", 0.7885, 0.051, 0.8009], ["O", 0.1668, 0.8601, 0.6615], ["O", 0.8712, 0.6774, 0.6588], ["Ta", 0.8336, 0.19, 0.877], ["O", 0.1147, 0.8523, 0.7798], ["Ta", 0.8712, 0.1672, 0.7674], ["Ta", 0.118, 0.0448, 0.7911], ["O", 0.8064, 0.2835, 0.779], ["O", 0.8634, 0.6085, 0.8027], ["O", 0.9792, 0.3656, 0.9077], ["Ta", 0.6784, 0.5328, 0.9333], ["O", 0.6751, 0.3517, 0.9553], ["O", 0.5112, 0.4023, 0.908], ["Ta", 0.3086, 0.7834, 0.8689], ["O", 0.9767, 0.5576, 0.7532], ["O", 0.1897, 0.5827, 0.8637], ["Ta", 0.6, 0.9595, 0.8152], ["O", 0.3481, 0.531, 0.799], ["O", 0.0009, 0.2133, 0.7144], ["Ta", 0.9933, 0.3436, 0.6886], ["O", 0.1277, 0.6169, 0.8026], ["Pr", 0.176, 0.3979, 0.8316], ["O", 0.6979, 0.1137, 0.8481], ["Ta", 0.8275, 0.505, 0.6844], ["O", 0.9912, 0.0186, 0.9619], ["O", 0.9658, 0.6781, 0.7076], ["O", 0.2218, 0.8423, 0.8433], ["Ta", 0.3471, 0.005, 0.6851], ["O", 0.283, 0.1263, 0.7701], ["O", 0.7402, 0.0642, 0.7391], ["O", 0.3151, 0.6595, 0.9594], ["O", 0.5306, 0.0794, 0.8036], ["O", 0.1419, 0.9862, 0.9148], ["Pr", 0.3213, 0.4664, 0.9195], ["O", 0.1638, 0.99, 0.708], ["O", 0.6585, 0.7703, 0.6628], ["Ta", 0.1178, 0.5348, 0.7644], ["O", 0.9767, 0.9794, 0.6626], ["O", 0.527, 0.5159, 0.9582], ["O", 0.4877, 0.0025, 0.662], ["O", 0.3147, 0.8354, 0.71], ["Ta", 0.2977, 0.801, 0.9391], ["Pr", 0.2375, 0.2455, 0.7012], ["Ta", 0.4633, 0.3457, 0.8603], ["O", 0.3638, 0.918, 0.9011], ["O", 0.839, 0.506, 0.9113], ["O", 0.9809, 0.4864, 0.9623], ["O", 0.7133, 0.1996, 0.9093], ["O", 0.8505, 0.3725, 0.7074], ["O", 0.145, 0.3376, 0.6642], ["Pr", 0.7671, 0.9816, 0.6955], ["O", 0.1669, 0.2302, 0.9074], ["Pr", 0.4857, 0.1598, 0.9135], ["Pr", 0.3727, 0.9805, 0.7605], ["O", 0.1386, 0.5047, 0.7135], ["O", 0.6201, 0.3233, 0.8684], ["Ta", 0.8479, 0.3407, 0.9394], ["O", 0.1559, 0.6794, 0.9082], ["O", 0.1979, 0.3195, 0.9601], ["O", 0.9031, 0.3799, 0.8565], ["O", 0.8289, 0.1929, 0.9617], ["Pr", 0.6998, 0.3278, 0.8195], ["Ta", 0.4915, 0.6832, 0.7802], ["O", 0.9801, 0.4916, 0.6608], ["O", 0.4571, 0.9658, 0.9565], ["Ta", 0.3282, 0.6694, 0.7057], ["O", 0.6102, 0.6459, 0.758], ["O", 0.8667, 0.8487, 0.7141], ["O", 0.6879, 0.3802, 0.6594], ["O", 0.4751, 0.8511, 0.8486], ["O", 0.0181, 0.8975, 0.8244], ["O", 0.7678, 0.9936, 0.8971], ["O", 0.3297, 0.1547, 0.6634], ["O", 0.9859, 0.1844, 0.8617], ["O", 0.3141, 0.6582, 0.752], ["Ta", 0.1565, 0.123, 0.9407], ["Ta", 0.65, 0.8316, 0.9183], ["O", 0.6869, 0.5454, 0.7066], ["O", 0.1705, 0.8173, 0.9618], ["O", 0.3522, 0.4371, 0.8666], ["O", 0.3846, 0.5003, 0.7091], ["O", 0.8519, 0.1885, 0.6632], ["Pr", 0.0949, 0.0442, 0.8687], ["O", 0.4598, 0.7453, 0.9086], ["O", 0.8087, 0.6449, 0.9612], ["O", 0.9722, 0.6546, 0.8578]]}, "structure_after_r2scan": {"lattice_angstrom": [[9.567, 5.524, 0.0], [-9.567, 5.524, 0.0], [0.0, 0.0, 45.137]], "sites_fractional": [["Ga", 0.9993, 0.501, 0.6199], ["Ga", 0.1663, 0.8352, 0.6209], ["Ga", 0.9971, 0.9986, 0.6219], ["Ga", 0.1662, 0.3353, 0.6224], ["Ga", 0.3323, 0.666, 0.6231], ["Ga", 0.3326, 0.1652, 0.622], ["Ga", 0.5005, 0.4976, 0.6199], ["Ga", 0.6648, 0.8223, 0.6229], ["Ga", 0.5009, 0.0, 0.621], ["Ga", 0.6672, 0.336, 0.6203], ["Ga", 0.837, 0.6675, 0.6191], ["Ga", 0.8352, 0.1697, 0.6223], ["N", 0.1682, 0.6685, 0.6078], ["N", 0.3344, 0.0007, 0.6068], ["N", 0.1653, 0.1672, 0.6086], ["N", 0.3331, 0.5006, 0.6079], ["N", 0.5013, 0.8311, 0.6088], ["N", 0.4975, 0.3299, 0.6069], ["N", 0.6677, 0.6628, 0.6063], ["N", 0.8282, 0.9972, 0.6088], ["N", 0.6682, 0.168, 0.6079], ["N", 0.8345, 0.5004, 0.6055], ["N", 0.0019, 0.8369, 0.6062], ["N", 0.0009, 0.334, 0.607], ["Ga", 0.1673, 0.6672, 0.5644], ["Ga", 0.3335, 0.0004, 0.564], ["Ga", 0.1665, 0.1669, 0.5648], ["Ga", 0.3327, 0.5001, 0.5645], ["Ga", 0.5003, 0.8328, 0.5649], ["Ga", 0.4994, 0.3325, 0.5639], ["Ga", 0.667, 0.6665, 0.5636], ["Ga", 0.8323, 0.9994, 0.5649], ["Ga", 0.6672, 0.1669, 0.5644], ["Ga", 0.8336, 0.5001, 0.5632], ["Ga", 0.0007, 0.8343, 0.5636], ["Ga", 0.0002, 0.3332, 0.5641], ["N", 0.0, 0.5, 0.5499], ["N", 0.1667, 0.8333, 0.5499], ["N", 0.0, 0.0, 0.5499], ["N", 0.1667, 0.3333, 0.5499], ["N", 0.3333, 0.6667, 0.5499], ["N", 0.3333, 0.1667, 0.5499], ["N", 0.5, 0.5, 0.5499], ["N", 0.6667, 0.8333, 0.5499], ["N", 0.5, 0.0, 0.5499], ["N", 0.6667, 0.3333, 0.5499], ["N", 0.8333, 0.6667, 0.5499], ["N", 0.8333, 0.1667, 0.5499], ["Ga", 0.0, 0.5, 0.5065], ["Ga", 0.1667, 0.8333, 0.5065], ["Ga", 0.0, 0.0, 0.5065], ["Ga", 0.1667, 0.3333, 0.5065], ["Ga", 0.3333, 0.6667, 0.5065], ["Ga", 0.3333, 0.1667, 0.5065], ["Ga", 0.5, 0.5, 0.5065], ["Ga", 0.6667, 0.8333, 0.5065], ["Ga", 0.5, 0.0, 0.5065], ["Ga", 0.6667, 0.3333, 0.5065], ["Ga", 0.8333, 0.6667, 0.5065], ["Ga", 0.8333, 0.1667, 0.5065], ["N", 0.1667, 0.6667, 0.4923], ["N", 0.3333, 1.0, 0.4923], ["N", 0.1667, 0.1667, 0.4923], ["N", 0.3333, 0.5, 0.4923], ["N", 0.5, 0.8333, 0.4923], ["N", 0.5, 0.3333, 0.4923], ["N", 0.6667, 0.6667, 0.4923], ["N", 0.8333, 1.0, 0.4923], ["N", 0.6667, 0.1667, 0.4923], ["N", 0.8333, 0.5, 0.4923], ["N", 0.0, 0.8333, 0.4923], ["N", 1.0, 0.3333, 0.4923], ["Ga", 0.1667, 0.6667, 0.449], ["Ga", 0.3333, 1.0, 0.449], ["Ga", 0.1667, 0.1667, 0.449], ["Ga", 0.3333, 0.5, 0.449], ["Ga", 0.5, 0.8333, 0.449], ["Ga", 0.5, 0.3333, 0.449], ["Ga", 0.6667, 0.6667, 0.449], ["Ga", 0.8333, 1.0, 0.449], ["Ga", 0.6667, 0.1667, 0.449], ["Ga", 0.8333, 0.5, 0.449], ["Ga", 0.0, 0.8333, 0.449], ["Ga", 1.0, 0.3333, 0.449], ["N", 0.0, 0.5, 0.4348], ["N", 0.1667, 0.8333, 0.4348], ["N", 0.0, 0.0, 0.4348], ["N", 0.1667, 0.3333, 0.4348], ["N", 0.3333, 0.6667, 0.4348], ["N", 0.3333, 0.1667, 0.4348], ["N", 0.5, 0.5, 0.4348], ["N", 0.6667, 0.8333, 0.4348], ["N", 0.5, 0.0, 0.4348], ["N", 0.6667, 0.3333, 0.4348], ["N", 0.8333, 0.6667, 0.4348], ["N", 0.8333, 0.1667, 0.4348], ["Ga", 0.0, 0.5, 0.3914], ["Ga", 0.1667, 0.8333, 0.3914], ["Ga", 0.0, 0.0, 0.3914], ["Ga", 0.1667, 0.3333, 0.3914], ["Ga", 0.3333, 0.6667, 0.3914], ["Ga", 0.3333, 0.1667, 0.3914], ["Ga", 0.5, 0.5, 0.3914], ["Ga", 0.6667, 0.8333, 0.3914], ["Ga", 0.5, 0.0, 0.3914], ["Ga", 0.6667, 0.3333, 0.3914], ["Ga", 0.8333, 0.6667, 0.3914], ["Ga", 0.8333, 0.1667, 0.3914], ["N", 0.1667, 0.6667, 0.3773], ["N", 0.3333, 1.0, 0.3773], ["N", 0.1667, 0.1667, 0.3773], ["N", 0.3333, 0.5, 0.3773], ["N", 0.5, 0.8333, 0.3773], ["N", 0.5, 0.3333, 0.3773], ["N", 0.6667, 0.6667, 0.3773], ["N", 0.8333, 1.0, 0.3773], ["N", 0.6667, 0.1667, 0.3773], ["N", 0.8333, 0.5, 0.3773], ["N", 0.0, 0.8333, 0.3773], ["N", 1.0, 0.3333, 0.3773], ["H", 0.3333, 1.0, 0.3547], ["H", 0.1667, 0.1667, 0.3547], ["H", 0.3333, 0.5, 0.3547], ["H", 0.5, 0.8333, 0.3547], ["H", 0.6667, 0.6667, 0.3547], ["H", 0.6667, 0.1667, 0.3547], ["H", 0.8333, 0.5, 0.3547], ["H", 0.0, 0.8333, 0.3547], ["H", 1.0, 0.3333, 0.3547], ["Ga", 0.0015, 0.5003, 0.0021], ["Ga", 0.1655, 0.833, 0.0022], ["Ga", 0.9972, 0.0009, 0.0018], ["Ga", 0.1707, 0.3324, 0.9996], ["Ga", 0.3312, 0.6645, 0.0007], ["Ga", 0.3353, 0.1674, 0.9998], ["Ga", 0.5037, 0.5044, 0.9985], ["Ga", 0.6668, 0.8358, 0.9994], ["Ga", 0.496, 0.997, 0.9978], ["Ga", 0.6673, 0.3359, 0.9987], ["Ga", 0.8334, 0.6667, 0.0013], ["Ga", 0.8354, 0.1682, 0.0016], ["N", 0.1669, 0.6666, 0.0154], ["N", 0.3343, 0.0011, 0.0143], ["N", 0.1689, 0.1654, 0.015], ["N", 0.337, 0.5016, 0.0138], ["N", 0.4991, 0.8336, 0.0134], ["N", 0.502, 0.3362, 0.0129], ["N", 0.6672, 0.6705, 0.0141], ["N", 0.8302, 0.0001, 0.0149], ["N", 0.6624, 0.166, 0.0128], ["N", 0.8318, 0.4985, 0.0148], ["N", 0.9989, 0.8336, 0.0145], ["N", 0.0049, 0.3336, 0.0148], ["Ga", 0.1669, 0.6665, 0.0581], ["Ga", 0.3342, 0.0008, 0.0574], ["Ga", 0.1675, 0.1669, 0.0576], ["Ga", 0.334, 0.5001, 0.0571], ["Ga", 0.5001, 0.8338, 0.0569], ["Ga", 0.5004, 0.334, 0.0568], ["Ga", 0.6662, 0.6672, 0.0572], ["Ga", 0.8325, 0.9997, 0.0578], ["Ga", 0.6651, 0.1664, 0.0567], ["Ga", 0.8326, 0.4993, 0.0577], ["Ga", 0.9997, 0.8333, 0.0578], ["Ga", 0.0013, 0.3333, 0.0577], ["N", 0.0, 0.5, 0.0717], ["N", 0.1667, 0.8333, 0.0717], ["N", 0.0, 0.0, 0.0717], ["N", 0.1667, 0.3333, 0.0717], ["N", 0.3333, 0.6667, 0.0717], ["N", 0.3333, 0.1667, 0.0717], ["N", 0.5, 0.5, 0.0717], ["N", 0.6667, 0.8333, 0.0717], ["N", 0.5, 0.0, 0.0717], ["N", 0.6667, 0.3333, 0.0717], ["N", 0.8333, 0.6667, 0.0717], ["N", 0.8333, 0.1667, 0.0717], ["Ga", 0.0, 0.5, 0.1151], ["Ga", 0.1667, 0.8333, 0.1151], ["Ga", 0.0, 0.0, 0.1151], ["Ga", 0.1667, 0.3333, 0.1151], ["Ga", 0.3333, 0.6667, 0.1151], ["Ga", 0.3333, 0.1667, 0.1151], ["Ga", 0.5, 0.5, 0.1151], ["Ga", 0.6667, 0.8333, 0.1151], ["Ga", 0.5, 0.0, 0.1151], ["Ga", 0.6667, 0.3333, 0.1151], ["Ga", 0.8333, 0.6667, 0.1151], ["Ga", 0.8333, 0.1667, 0.1151], ["N", 0.1667, 0.6667, 0.1293], ["N", 0.3333, 1.0, 0.1293], ["N", 0.1667, 0.1667, 0.1293], ["N", 0.3333, 0.5, 0.1293], ["N", 0.5, 0.8333, 0.1293], ["N", 0.5, 0.3333, 0.1293], ["N", 0.6667, 0.6667, 0.1293], ["N", 0.8333, 1.0, 0.1293], ["N", 0.6667, 0.1667, 0.1293], ["N", 0.8333, 0.5, 0.1293], ["N", 0.0, 0.8333, 0.1293], ["N", 1.0, 0.3333, 0.1293], ["Ga", 0.1667, 0.6667, 0.1726], ["Ga", 0.3333, 1.0, 0.1726], ["Ga", 0.1667, 0.1667, 0.1726], ["Ga", 0.3333, 0.5, 0.1726], ["Ga", 0.5, 0.8333, 0.1726], ["Ga", 0.5, 0.3333, 0.1726], ["Ga", 0.6667, 0.6667, 0.1726], ["Ga", 0.8333, 1.0, 0.1726], ["Ga", 0.6667, 0.1667, 0.1726], ["Ga", 0.8333, 0.5, 0.1726], ["Ga", 0.0, 0.8333, 0.1726], ["Ga", 1.0, 0.3333, 0.1726], ["N", 0.0, 0.5, 0.1868], ["N", 0.1667, 0.8333, 0.1868], ["N", 0.0, 0.0, 0.1868], ["N", 0.1667, 0.3333, 0.1868], ["N", 0.3333, 0.6667, 0.1868], ["N", 0.3333, 0.1667, 0.1868], ["N", 0.5, 0.5, 0.1868], ["N", 0.6667, 0.8333, 0.1868], ["N", 0.5, 0.0, 0.1868], ["N", 0.6667, 0.3333, 0.1868], ["N", 0.8333, 0.6667, 0.1868], ["N", 0.8333, 0.1667, 0.1868], ["Ga", 0.0, 0.5, 0.2302], ["Ga", 0.1667, 0.8333, 0.2302], ["Ga", 0.0, 0.0, 0.2302], ["Ga", 0.1667, 0.3333, 0.2302], ["Ga", 0.3333, 0.6667, 0.2302], ["Ga", 0.3333, 0.1667, 0.2302], ["Ga", 0.5, 0.5, 0.2302], ["Ga", 0.6667, 0.8333, 0.2302], ["Ga", 0.5, 0.0, 0.2302], ["Ga", 0.6667, 0.3333, 0.2302], ["Ga", 0.8333, 0.6667, 0.2302], ["Ga", 0.8333, 0.1667, 0.2302], ["N", 0.1667, 0.6667, 0.2443], ["N", 0.3333, 1.0, 0.2443], ["N", 0.1667, 0.1667, 0.2443], ["N", 0.3333, 0.5, 0.2443], ["N", 0.5, 0.8333, 0.2443], ["N", 0.5, 0.3333, 0.2443], ["N", 0.6667, 0.6667, 0.2443], ["N", 0.8333, 1.0, 0.2443], ["N", 0.6667, 0.1667, 0.2443], ["N", 0.8333, 0.5, 0.2443], ["N", 0.0, 0.8333, 0.2443], ["N", 1.0, 0.3333, 0.2443], ["H", 0.3333, 1.0, 0.2669], ["H", 0.1667, 0.1667, 0.2669], ["H", 0.3333, 0.5, 0.2669], ["H", 0.5, 0.8333, 0.2669], ["H", 0.6667, 0.6667, 0.2669], ["H", 0.6667, 0.1667, 0.2669], ["H", 0.8333, 0.5, 0.2669], ["H", 0.0, 0.8333, 0.2669], ["H", 1.0, 0.3333, 0.2669], ["O", 0.0674, 0.3478, 0.7745], ["O", 0.6669, 0.8507, 0.9582], ["O", 0.5348, 0.7651, 0.7091], ["Ta", 0.5748, 0.615, 0.6922], ["O", 0.3254, 0.6633, 0.664], ["O", 0.503, 0.8683, 0.7774], ["O", 0.5995, 0.7696, 0.8116], ["O", 0.3338, 0.1599, 0.9581], ["O", 0.5051, 0.495, 0.6604], ["O", 0.3418, 0.1591, 0.8708], ["O", 0.7051, 0.6947, 0.9099], ["Ta", 0.0069, 0.8481, 0.6876], ["O", 0.0025, 0.0707, 0.7692], ["O", 0.1815, 0.1852, 0.8221], ["Ta", 0.0451, 0.7393, 0.8164], ["O", 0.5191, 0.3728, 0.8223], ["Pr", 0.84, 0.6726, 0.7516], ["Ta", 0.9939, 0.5369, 0.8836], ["O", 0.4424, 0.1199, 0.717], ["O", 0.7883, 0.0402, 0.8016], ["O", 0.1695, 0.8617, 0.6614], ["O", 0.8747, 0.6762, 0.659], ["Ta", 0.8344, 0.1872, 0.877], ["O", 0.1291, 0.8608, 0.7804], ["Ta", 0.8735, 0.1632, 0.7692], ["Ta", 0.1307, 0.0524, 0.7917], ["O", 0.8054, 0.2764, 0.7809], ["O", 0.87, 0.6216, 0.8018], ["O", 0.9786, 0.3642, 0.9072], ["Ta", 0.6873, 0.5355, 0.9325], ["O", 0.6762, 0.3498, 0.9551], ["O", 0.5154, 0.4059, 0.9079], ["Ta", 0.3103, 0.7814, 0.8697], ["O", 0.9797, 0.5544, 0.7538], ["O", 0.1858, 0.5788, 0.8638], ["Ta", 0.5989, 0.9532, 0.8153], ["O", 0.3428, 0.5283, 0.7962], ["O", 0.0118, 0.2109, 0.7127], ["Ta", 0.0005, 0.3444, 0.6885], ["O", 0.1303, 0.6194, 0.8033], ["Pr", 0.1809, 0.3992, 0.832], ["O", 0.6994, 0.1096, 0.8477], ["Ta", 0.8308, 0.5028, 0.6847], ["O", 0.9931, 0.0216, 0.9619], ["O", 0.9716, 0.6777, 0.7076], ["O", 0.2249, 0.8427, 0.8445], ["Ta", 0.3496, 0.0071, 0.6855], ["O", 0.293, 0.1341, 0.77], ["O", 0.7519, 0.0666, 0.7393], ["O", 0.3169, 0.6607, 0.9592], ["O", 0.5285, 0.0745, 0.804], ["O", 0.1404, 0.9867, 0.9149], ["Pr", 0.3343, 0.4704, 0.9208], ["O", 0.1666, 0.9918, 0.7077], ["O", 0.6646, 0.7762, 0.6631], ["Ta", 0.1225, 0.5357, 0.7656], ["O", 0.9762, 0.9761, 0.6626], ["O", 0.5303, 0.5168, 0.9575], ["O", 0.4885, 0.007, 0.6616], ["O", 0.3183, 0.8386, 0.7099], ["Ta", 0.2994, 0.803, 0.9392], ["Pr", 0.2436, 0.2484, 0.7008], ["Ta", 0.4651, 0.3451, 0.8613], ["O", 0.37, 0.9196, 0.9015], ["O", 0.8402, 0.5064, 0.9111], ["O", 0.9821, 0.4856, 0.9621], ["O", 0.7146, 0.196, 0.9095], ["O", 0.8559, 0.3706, 0.7072], ["O", 0.1523, 0.34, 0.6635], ["Pr", 0.7788, 0.9845, 0.6954], ["O", 0.1705, 0.2347, 0.9075], ["Pr", 0.4884, 0.1615, 0.914], ["Pr", 0.3768, 0.9824, 0.7602], ["O", 0.1442, 0.5036, 0.7126], ["O", 0.6164, 0.314, 0.8704], ["Ta", 0.8488, 0.3391, 0.9392], ["O", 0.1597, 0.6829, 0.9078], ["O", 0.2035, 0.3216, 0.9605], ["O", 0.8983, 0.3773, 0.8562], ["O", 0.8322, 0.1933, 0.9617], ["Pr", 0.6947, 0.3141, 0.821], ["Ta", 0.4904, 0.6817, 0.7783], ["O", 0.9842, 0.4906, 0.6608], ["O", 0.459, 0.9675, 0.9568], ["Ta", 0.3321, 0.6717, 0.7053], ["O", 0.6121, 0.6462, 0.7563], ["O", 0.8683, 0.8452, 0.7143], ["O", 0.6915, 0.3787, 0.6596], ["O", 0.4752, 0.847, 0.8488], ["O", 0.0283, 0.9053, 0.8251], ["O", 0.7744, 0.994, 0.8967], ["O", 0.3305, 0.1568, 0.6633], ["O", 0.9895, 0.188, 0.861], ["O", 0.315, 0.6616, 0.7513], ["Ta", 0.1585, 0.1253, 0.9404], ["Ta", 0.655, 0.8315, 0.9179], ["O", 0.6928, 0.5433, 0.7071], ["O", 0.1717, 0.8195, 0.9617], ["O", 0.3552, 0.4385, 0.867], ["O", 0.3913, 0.5059, 0.7088], ["O", 0.8569, 0.1864, 0.6632], ["Pr", 0.0994, 0.0517, 0.8687], ["O", 0.4649, 0.7417, 0.9083], ["O", 0.8124, 0.6453, 0.9612], ["O", 0.9734, 0.6528, 0.8572]]}, "definitions": "The barrier for holes is the channel's valence edge less the insulator's, and that for electrons is the insulator's conduction edge less the channel's. By our own rule, the glass's valence edge passes over one filled level for every 20 anions, which in oxides usually puts it 0.2 to 0.7 eV under the highest, and with nitrogen can put it further. Its conduction edge passes over up to as many empty levels that are spread over fewer than ten atoms.", "run_times": ["r²SCAN and HSE06 on the channel's crystal in our DFT code (4 atoms): 11 s on 16 vCPUs (Intel Xeon).", "melt, quench and vibrations of the glass with PET-MAD, 6 runs (96 atoms): 1,158 to 1,336 s each on 4 vCPUs (Intel Xeon).", "r²SCAN relaxation of the glass in our DFT code, 6 runs (96 atoms): 269 to 815 s each on 16 vCPUs (Intel Xeon).", "levels of the glass in our DFT code, once with HSE06 and twice with dielectric-dependent PBE0, 6 runs (96 atoms): 263 to 403 s each on 16 vCPUs (Intel Xeon).", "melt and quench of the insulator on the channel with PET-MAD, 10 runs (273 atoms): 866 to 1,313 s each on 16 vCPUs (AMD EPYC, Intel Xeon).", "r²SCAN relaxation of the stack in our DFT code, 10 runs (363 atoms): 395 to 1,153 s each on 16 vCPUs (Intel Xeon)."]}